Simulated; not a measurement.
{"formula": "YZr4N6", "space_group": "Cmcm", "property": "optical response and colour of a metal", "method": {"name": "r²SCAN", "program": "dft", "known_error": "In our tests on 21 metals, its reflectance near 633 nm missed the measured one by 4 percentage points in the median, but by 19 to 28 in copper, TiN and AuAl₂, and in an earlier test by 38 in VN."}, "notes": ["The spectrum is that of independent particles, without local fields or spin–orbit coupling. The free electrons' damping isn't calculated, but taken as 0.1 eV. The transitions between bands are smeared by 0.1 eV, and their lifetimes, which would smooth peaks and dips, are left out.", "A reflectance is a flat surface's at normal incidence, and the colour is that of its mirror reflection in daylight. They and ε are means over polarisations. The film is free-standing and has that mean ε, and the sunlight is AM1.5G. The sphere is far smaller than the wavelength, and a value for a range is a mean over photon energy. The dip is the lowest clear local minimum from 390 to 750 nm, and its place is only rough.", "The lowest plasmon is taken as the first energy at which ε₁ rises through zero with an ε₂ under 2, or under 5 if that zero is sharp. The strongest peak of energy loss can lie far higher."], "structure": {"cell": {"a": 3.203, "b": 10.714, "c": 16.362}, "sites": [["Y", "4c", 0, 0.1492, 0.25], ["Zr", "8f", 0, 0.1066, 0.6382], ["Zr", "8f", 0, 0.3694, 0.5483], ["N", "4a", 0, 0, 0], ["N", "4c", 0, 0.8064, 0.25], ["N", "8f", 0, 0.2714, 0.082], ["N", "8f", 0, 0.4652, 0.6596]], "relaxed_in": "r²SCAN", "starting_structure": "a calculated one from the Alexandria database"}, "values": {"unscreened_plasma_energy_of_free_electrons_eV": 2.82, "least_unscreened_plasma_energy_over_polarisations_eV": 1.39, "polarisation_of_plasmon_and_onset": "along a", "lowest_plasmon_eV": 1.42, "interband_onset_eV": 0.51, "width_of_clear_window_above_plasmon_eV": 0.1, "reflectance_percent": {"450 nm": 27, "550 nm": 20, "633 nm": 15, "650 nm": 14}, "permittivity_at_633_nm": {"ε1": 5.2, "ε2": 0.98}, "dip_in_reflectance": {"wavelength_nm": 700, "reflectance_percent": 11}, "interband_ε2": {"0.5 eV": 8.1, "0.75 eV": 13, "1 eV": 11, "1.25 eV": 5.7, "1.5 eV": 2.6, "2 eV": 0.86, "3 eV": 3.2, "5 eV": 7.9}, "colour_CIELAB": {"L*": 52, "a*": -2, "b*": -12, "C*": 13}, "sunlight_absorbed_by_an_opaque_piece_percent": 66, "daylight_through_a_10_nm_film_percent": 83, "width_of_hyperbolic_range_eV": 0.4, "absorption_of_a_small_sphere_in_water_um2_per_um3": {"400 to 700 nm": 2.9, "700 to 1350 nm": 15}, "mean_interband_ε2_from_800_to_2500_nm": 8.8}, "ground_state": {"method": "r²SCAN", "program": "dft", "energy_above_hull_meV_per_atom": 0, "magnetic_order": "none"}, "notes_on_the_results": {"notes": ["The free electrons' plasma energy is 2.82 eV (4.3 along a, 1.7 along b and 1.4 along c). The plasmon is given for light polarised along a, where the crystal conducts best. With the transitions between bands, the lowest plasmon lies at 1.42 eV, where that polarisation's ε₁ rises through zero and ε₂, with the free electrons' part, is 1.4. By axis, the lowest plasmons are: 1.42 eV along a, 1.70 eV (a zero at 0.28 eV is too damped) along b and none under 8 eV (a zero at 0.35 eV is too damped) along c.", "Up to 8 eV, the mean ε₂ of the transitions between bands has a local peak of 16 at 0.8 eV. For light polarised along a, the ε₂ of the transitions between bands first reaches 1 at 0.51 eV. It stays under 1 from the plasmon up to 1.52 eV, which is a clear window of 0.10 eV, less than the transitions are smeared by.", "At 633 nm, by axis, ε is 4.3 + 1.6i along a, 3.6 + 0.47i along b and 7.8 + 0.85i along c. Depending on the polarisation, it reflects 14% along a, 10% along b and 22% along c, a contrast of 13 points by the unrounded values.", "Between 0.5 and 5 eV, a small sphere of it in water absorbs with its most prominent peak at 1.60 eV, where its cross-section for each volume is 50 μm² per μm³ and ε is −3.2 + 1.1i for the polarisation that absorbs most. The sphere's plasmon needs ε₁ near −3.5 and a small ε₂.", "From 0.35 eV to 0.75 eV the crystal is hyperbolic: ε₁ is negative for one polarisation and positive for another, and in both larger in size than ε₂. The loss matters least at 0.56 eV, where ε is −49 + 12i along a, 18 + 25i along b and 10 + 3.7i along c. Its lower end is set by the positive ε₁, and just beyond it ε is 14 + 15i along b. Its upper end is set by the positive ε₁, and just beyond it ε is 11 + 11i along c. The next widest such range is from 1.12 to 1.33 eV."]}, "run_times": {"this_property": ["r²SCAN single point with independent-particle optics (22 atoms, 216 k-points, 139 empty bands): 41 min on 16 vCPUs (AMD EPYC)."]}}